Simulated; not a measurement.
{"series": "Na adatoms on metals' hcp (10-10) faces", "what_changes": "the substrate's metal", "about": "These values are gathered from the members' own records, and the series may have further members that aren't given here. A pair of members is compared in the methods that have both. The methods disagree on it if two put it in opposite orders, each by more than any stated margin, and it's otherwise too close to tell if one is within that margin. Signs are counted likewise. A percentage is null where the mean size is within the margin. Agreement between methods doesn't show that they're right.", "quantities": [{"quantity": "barrier for hopping, in the easiest direction, in eV", "methods_and_checks": ["Plane-wave PAW in the DFT code. Sites and paths were searched on a learned potential that was corrected to each member's first method, and were converged in every semilocal one, while any hybrid's values are single points. A barrier for hopping is the highest saddle on the lowest route that was found from the adatom's lowest site to a copy of it, less that site's energy. On flat faces, mostly of metals, r²SCAN+rVV10's barriers have a median error of 26% against 87 measurements, which misses our mark of 20%."], "members": [{"member": "Co(10-10)", "note": "Its own record lists a doubt.", "RPBE": 0.0, "r²SCAN+rVV10": 0.002}, {"member": "Ru(10-10)", "note": "Its own record lists a doubt.", "PBEsol": 0.007, "r²SCAN+rVV10": 0.004, "RPBE": 0.006}], "agreement": {"margin": 0.02, "r²SCAN+rVV10 against RPBE": {"on_each_member's_sign": {"agree": 0, "disagree": 0, "too_close_to_tell": 2}, "on_each_pair's_order": {"agree": 0, "disagree": 0, "too_close_to_tell": 1}, "mean_difference": 0.0, "mean_absolute_difference_as_percent_of_the_mean_size": null, "mean_absolute_difference_in_changes_between_members_as_percent_of_their_mean_size": null}}}, {"quantity": "barrier for hopping, in any other direction, in eV", "methods_and_checks": ["Plane-wave PAW in the DFT code. Sites and paths were searched on a learned potential that was corrected to each member's first method, and were converged in every semilocal one, while any hybrid's values are single points. A barrier for hopping is the highest saddle on the lowest route that was found from the adatom's lowest site to a copy of it, less that site's energy. On flat faces, mostly of metals, r²SCAN+rVV10's barriers have a median error of 26% against 87 measurements, which misses our mark of 20%."], "members": [{"member": "Co(10-10)", "note": "Its own record lists a doubt.", "RPBE": 0.327, "r²SCAN+rVV10": 0.325}, {"member": "Ru(10-10)", "note": "Its own record lists a doubt.", "r²SCAN+rVV10": 0.379}]}, {"quantity": "adsorption energy, in eV", "methods_and_checks": ["Plane-wave PAW in the DFT code. Sites and paths were searched on a learned potential that was corrected to each member's first method, and were converged in every semilocal one, while any hybrid's values are single points. An adsorption energy is from the clean slab and the free atom, and is negative where the atom binds. Against 26 measured adsorption energies of metal atoms, nearly all on metals, r²SCAN+rVV10's median error is 26% (0.53 eV; always guessing the measured median gives 15%), and it binds too strongly in 21. That misses our mark of 10%."], "members": [{"member": "Co(10-10)", "note": "Its own record lists a doubt.", "RPBE": -1.953, "r²SCAN+rVV10": -2.368}, {"member": "Ru(10-10)", "note": "Its own record lists a doubt.", "PBEsol": -2.474, "r²SCAN+rVV10": -2.575, "RPBE": -2.076}], "agreement": {"margin": 0.02, "all methods": {"on_each_member's_sign": {"agree": 2, "disagree": 0}, "on_each_pair's_order": {"agree": 1, "disagree": 0}}, "r²SCAN+rVV10 against RPBE": {"on_each_member's_sign": {"agree": 2, "disagree": 0}, "on_each_pair's_order": {"agree": 1, "disagree": 0}, "mean_difference": -0.457, "mean_absolute_difference_as_percent_of_the_mean_size": 22.7, "mean_absolute_difference_in_changes_between_members_as_percent_of_their_mean_size": 68.3}}}]}